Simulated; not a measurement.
{"formula": "Ge3SbSe6", "space_group": "P2_1/m", "property": "surface energy and work function", "of": {"face": "(1 0 -2)", "termination": "Se, with SbSe2 at 0.64 Å beneath it as cut"}, "method": {"name": "r²SCAN+rVV10 on a slab", "program": "dft", "known_error": "In our r²SCAN tests, work functions were 0.2 eV too low on average and up to 0.7 (37 faces of 16 crystals), and five elements' mean surface energies within 21% of measurement; compounds' are untested."}, "notes": ["The surface stress is rough: in our test on one face of a metal, it went from 0.8 to 1.9 N/m with the mesh and the thickness.", "Layers, chains or molecules can stay where the learned potential left them, with forces under the limit, so the outer atoms' moves are unsure.", "The cut breaks only long contacts, 2.4 Sb–Se (3.21 Å) per nm², for the two new faces together.", "The slab is bare and stoichiometric. A learned potential (PET-OMat) chose its cut and starting positions, from which r²SCAN+rVV10 relaxed it, with its middle held. A reconstruction may have been missed, and no other thickness was tried.", "The values leave out spin–orbit coupling."], "values": {"surface_energy_J_per_m2": 0.18, "work_function_eV": 4.97, "tensile_surface_stress_averaged_over_directions_N_per_m": 0.0, "outer_atoms_move_out_from_slab_middle_A": {"Se": 0.03}}, "structure": {"cell": {"a": 11.3, "b": 3.665, "c": 12.692, "beta": 106.16}, "sites": [["Ge", "2e", 0.068, 0.25, 0.3678], ["Ge", "2e", 0.4198, 0.25, 0.8839], ["Ge", "2e", 0.6432, 0.25, 0.5455], ["Sb", "2e", 0.8445, 0.25, 0.0407], ["Se", "2e", 0.2713, 0.25, 0.3121], ["Se", "2e", 0.3969, 0.25, 0.0735], ["Se", "2e", 0.4426, 0.25, 0.5996], ["Se", "2e", 0.7418, 0.25, 0.2067], ["Se", "2e", 0.8466, 0.25, 0.4928], ["Se", "2e", 0.9948, 0.25, 0.8601]], "relaxed_in": "r²SCAN+rVV10", "starting_structure": "a calculated one from the Alexandria database", "slab": {"atoms": 40, "thickness_A": 12.2, "surface_cell": {"a": 3.66, "b": 22.63, "gamma": 90.0}}}, "ground_state": {"method": "r²SCAN+rVV10", "program": "dft", "energy_above_hull_meV_per_atom": 107, "magnetic_order": "none"}, "run_times": {"this_property": ["The learned potential PET-OMat, first guess at the structure, which DFT may not use (20 atoms): 9 s on 4 vCPUs (AMD EPYC).", "The learned potential PET-OMat, screening and relaxations of candidate slabs, 4 runs (at most 112 atoms): from 63 s (1 face) to 5.7 min (12 faces) on 16 vCPUs, summing to 10 min.", "r²SCAN+rVV10 relaxation in a fixed cell, 5 runs (cell with vacuum): from 59 s (20 atoms, 40 k-points, 6 steps) to 3.5 min (40 atoms, 30 k-points, 11 steps) on 16 vCPUs (AMD EPYC), summing to 11 min.", "r²SCAN+rVV10 single point, 9 runs: from 30 s (20 atoms, 75 k-points, cell with vacuum) to 87 s (40 atoms, 60 k-points, cell with vacuum) on 16 vCPUs, summing to 9.3 min.", "Together these used 8.0 vCPU-hours.", "These runs were for 5 cuts of its faces together."]}}